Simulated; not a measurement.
{"material": "amorphous As₁₉Ge₆Te₆₈Se₇", "family": "selector and phase-change alloys", "design": {"base": "Te", "second": "Ge", "second_percent": 6, "third": "Se", "third_percent": 7, "fourth": "As", "fourth_percent": 19}, "nominal_atomic_percent": {"As": 19.0, "Ge": 6.0, "Se": 7.0, "Te": 68.0}, "method": "One cell of this glass, which learned potentials quenched from the melt and DFT then relaxed. One cell's values scatter about the glass's. The melts were cooled under a load, which was chosen to bring six trial glasses near their measured densities. So fast a quench leaves more disorder than a real glass has, and the composition may really crystallise or unmix. VASP then calculated the cells in r²SCAN+rVV10 at one k-point, without spin. A cell counts as relaxed if no force is over 0.15 eV/Å. A learned potential proposes how the ions follow a strain or a field, and directions in which it slides are pinned. That can leave one cell's modulus a fifth too high. The moduli are Voigt's averages, an upper bound. Neighbours are counted within 0.4 Å of the sum of their covalent radii but not across four-membered rings, and their means are over the atoms. The mean bond length averages each kind of bond's median. The formation energy is from the elements' crystals and molecules, whose runs had their own cutoff and k-meshes, with no correction. The electrons' responses are plain r²SCAN's. The spectrum is of independent electrons on a finer mesh, with the empty bands raised by HSE06's shift. Tauc's line is fitted where α is 100,000 to 400,000 per cm. The index is at 1550 nm, from that spectrum alone. The index leaves out the defects' absorption, below the Tauc gap or under 0.25 eV in r²SCAN. A nearly gapless cell's index can be a fifth from the others'.", "check_against_measurements": {"summary": "Against measurements on chalcogenide films and glasses, this method's mean error, and its root-mean-square error in a change, were: density 3% low and 4% (32 cases, and 1 with no value); Young's modulus 14% low and 20% (32 cases); index 7% high and 11% (18 cases); dielectric constant κ 4% high and 24% (8 cases, and 2 with no value); Tauc gap 22% low and 29% (27 cases). Over amorphous materials of all sorts, they were 1% high and 2% for 50 bond lengths, and 1% high and 13% for 53 coordination numbers. Between like materials the Tauc gap did no better than predicting no change. There were too few cases to judge dielectric constant κ. No formation energy or thermal conductivity was compared.", "properties": {"density": {"bar": "met", "least_change_taken_as_resolved": "10%"}, "Young's modulus": {"bar": "missed, with an error in a change of 20%, against a bar of 13% and 44% for predicting no change", "least_change_taken_as_resolved": "22%"}, "refractive index": {"bar": "missed, with an error in a change of 11%, against a bar of 3.5% and 22% for predicting no change", "least_change_taken_as_resolved": "13%"}, "mean bond length": {"bar": "missed, with an error in a change of 2.7% among films, against a bar of 2% and 22% for predicting no change", "least_change_taken_as_resolved": "4%"}, "mean coordination number": {"bar": "missed, with an error in a change of 13% (15% among films), against a bar of 10% and 69% for predicting no change", "least_change_taken_as_resolved": "17%"}}, "failed": {"Tauc gap, between like materials": "an error in a change of 29%, against a bar of 9% and 24% for predicting no change"}}, "atoms_in_the_cell": {"As": 20, "Ge": 6, "Se": 7, "Te": 70}, "density_g_per_cm3": 5.406, "youngs_modulus_gpa": 19.244, "mean_coordination": 2.35, "mean_bond_length_angstrom": 2.665, "formation_energy_ev_per_atom": 0.086, "bulk_modulus_gpa": 16.527, "shear_modulus_gpa": 7.368, "failures": [], "structure_from_the_learned_potential": {"cubic_cell_side_angstrom": 15.078, "positions_angstrom": {"As": [[1.02, 9.725, 14.105], [9.082, 10.456, 3.923], [1.007, 7.119, 7.247], [13.414, 8.522, 10.686], [5.478, 10.964, 6.756], [9.487, 3.158, 9.919], [5.102, 10.337, 3.896], [8.0, 1.599, 1.456], [13.959, 0.771, 9.779], [7.032, 12.174, 10.086], [1.156, 3.251, 13.109], [8.354, 10.442, 11.304], [0.365, 7.128, 10.631], [12.908, 6.886, 13.533], [1.712, 4.238, 4.14], [13.487, 11.937, 0.731], [12.697, 6.275, 0.894], [3.508, 9.783, 13.694], [7.321, 2.428, 8.976], [10.837, 0.017, 7.777]], "Ge": [[7.967, 13.851, 5.791], [2.24, 3.753, 6.498], [10.31, 0.856, 10.084], [14.346, 4.957, 10.471], [7.683, 1.231, 12.4], [13.738, 2.906, 0.909]], "Se": [[5.946, 1.841, 10.863], [5.427, 10.644, 9.179], [0.906, 3.23, 10.724], [8.978, 14.529, 11.493], [2.793, 5.627, 7.848], [9.36, 13.197, 7.682], [12.261, 1.116, 11.44]], "Te": [[12.997, 8.31, 8.128], [5.833, 12.804, 12.423], [5.481, 13.542, 6.438], [0.71, 6.698, 4.645], [7.479, 4.123, 0.858], [2.548, 9.388, 7.327], [4.173, 4.287, 3.217], [3.612, 4.727, 0.517], [11.302, 2.974, 6.173], [6.982, 9.076, 2.4], [12.391, 13.615, 14.012], [13.618, 4.797, 7.959], [12.887, 9.938, 14.149], [3.252, 11.31, 2.281], [10.826, 11.152, 10.749], [11.399, 3.926, 0.555], [11.304, 10.559, 8.057], [4.016, 1.878, 6.835], [14.829, 10.781, 10.96], [6.436, 0.706, 14.596], [8.03, 10.142, 6.383], [6.212, 4.976, 12.331], [11.892, 10.464, 4.862], [0.189, 12.777, 4.464], [2.228, 1.071, 0.871], [9.99, 6.929, 10.467], [0.646, 11.199, 8.393], [9.859, 7.56, 1.476], [4.48, 0.554, 2.536], [2.137, 14.984, 7.465], [7.761, 8.393, 9.788], [5.082, 13.153, 1.349], [6.824, 7.282, 13.835], [14.64, 1.326, 14.114], [13.539, 1.403, 3.047], [3.585, 5.851, 11.816], [9.709, 6.934, 13.283], [11.159, 7.052, 5.077], [6.127, 4.519, 5.898], [1.315, 8.419, 1.323], [10.071, 10.153, 14.571], [4.16, 8.085, 4.766], [4.297, 7.37, 0.467], [8.9, 5.364, 2.876], [0.105, 2.498, 7.323], [13.92, 9.296, 2.502], [0.547, 6.838, 13.225], [13.036, 13.821, 8.371], [3.284, 11.895, 12.051], [3.737, 8.559, 11.376], [10.347, 0.962, 0.529], [12.684, 4.644, 4.543], [10.096, 1.56, 4.078], [12.59, 4.52, 12.342], [6.894, 7.347, 5.829], [7.752, 1.332, 5.479], [9.445, 6.281, 7.041], [12.45, 13.096, 4.367], [3.287, 1.696, 13.143], [0.025, 5.074, 1.214], [0.444, 14.304, 11.272], [1.13, 1.03, 3.633], [9.125, 3.385, 12.507], [9.896, 13.008, 14.979], [6.392, 4.848, 8.661], [8.811, 13.002, 3.45], [6.929, 10.538, 0.06], [2.782, 0.316, 10.4], [0.849, 12.337, 14.966], [0.41, 10.01, 4.695]]}}, "structure_relaxed_by_dft": {"cubic_cell_side_angstrom": 15.194, "positions_angstrom": {"As": [[1.059, 9.891, 14.317], [9.51, 10.727, 4.237], [1.009, 7.2, 7.375], [13.663, 8.591, 10.777], [5.659, 11.077, 6.731], [9.522, 3.097, 9.751], [5.17, 10.312, 3.989], [8.228, 1.318, 1.353], [14.257, 0.504, 9.798], [7.14, 12.094, 10.179], [1.002, 3.346, 13.164], [8.288, 10.282, 11.467], [0.48, 7.166, 10.754], [12.98, 6.96, 13.512], [1.788, 4.324, 4.295], [13.519, 12.197, 0.493], [12.785, 6.289, 0.729], [3.534, 9.964, 13.873], [7.249, 2.387, 8.982], [11.261, 15.077, 7.814]], "Ge": [[8.221, 14.179, 5.77], [2.181, 3.79, 6.665], [10.535, 0.868, 9.98], [14.52, 5.013, 10.492], [7.874, 1.178, 12.38], [13.442, 2.8, 0.673]], "Se": [[6.029, 1.821, 10.973], [5.428, 10.735, 9.199], [0.898, 3.208, 10.731], [9.182, 14.637, 11.381], [2.712, 5.654, 8.059], [9.506, 13.443, 7.686], [12.501, 1.43, 11.233]], "Te": [[13.077, 8.286, 8.228], [5.954, 12.865, 12.475], [5.741, 13.644, 6.319], [0.78, 6.685, 4.74], [7.314, 3.766, 1.015], [2.577, 9.382, 7.662], [4.239, 4.445, 3.33], [3.679, 5.138, 0.52], [11.69, 3.132, 5.544], [7.524, 9.255, 2.52], [12.528, 13.448, 13.572], [13.69, 4.894, 7.998], [13.118, 9.846, 14.421], [3.281, 11.492, 2.673], [10.765, 11.005, 10.985], [11.2, 4.103, 0.494], [11.327, 10.502, 8.294], [3.927, 1.864, 6.899], [15.077, 10.857, 11.014], [6.553, 0.603, 14.565], [8.226, 10.296, 6.614], [6.342, 5.054, 12.494], [12.237, 10.74, 5.139], [0.529, 13.136, 4.534], [2.024, 1.15, 1.001], [10.037, 6.933, 10.395], [0.657, 11.249, 8.388], [9.581, 7.297, 1.811], [4.321, 0.603, 2.523], [2.355, 14.996, 7.867], [7.822, 8.443, 9.674], [5.08, 13.299, 1.526], [6.902, 7.508, 13.817], [14.613, 1.398, 14.005], [12.895, 0.639, 2.123], [3.61, 5.762, 12.476], [9.948, 7.346, 13.201], [10.862, 7.473, 5.637], [5.877, 4.624, 6.036], [1.266, 8.394, 1.343], [10.301, 10.057, 14.744], [4.143, 8.031, 4.488], [4.934, 7.557, 0.802], [8.234, 5.286, 3.121], [15.133, 2.627, 7.331], [14.25, 9.51, 2.605], [0.501, 6.953, 13.356], [13.026, 13.502, 9.001], [3.364, 12.003, 12.18], [3.816, 8.466, 11.745], [10.399, 0.949, 15.136], [12.429, 5.446, 4.4], [10.149, 1.616, 3.792], [12.568, 4.684, 12.186], [6.62, 7.373, 5.894], [7.88, 1.537, 5.454], [9.201, 6.046, 7.333], [12.929, 13.37, 4.778], [3.277, 2.065, 13.465], [14.935, 4.85, 1.286], [0.594, 14.318, 11.479], [0.23, 0.915, 3.405], [9.274, 3.386, 12.324], [10.092, 13.023, 14.745], [6.441, 4.875, 8.88], [9.132, 13.206, 3.514], [7.185, 10.692, 0.183], [2.923, 0.334, 10.694], [0.899, 12.421, 0.051], [0.665, 10.265, 4.752]]}}, "run_times": ["melt and quench on a learned NEP in LAMMPS, and an anneal on PET-MAD-S 1.6, 6 runs (97 to 103 atoms): 969 to 1,977 s each on 4 vCPUs (AMD EPYC).", "r²SCAN+rVV10 relaxation in VASP, 6 runs (97 to 103 atoms): 747 to 3,334 s each on 16 vCPUs (AMD EPYC).", "r²SCAN response to a field in VASP, 3 runs (97 to 103 atoms): 3,437 to 6,489 s each on 16 vCPUs (AMD EPYC, Intel Xeon).", "r²SCAN+rVV10 elastic constants in VASP, 6 runs (97 to 103 atoms): 1,403 to 2,009 s each on 16 vCPUs (AMD EPYC, Intel Xeon).", "HSE06 levels in VASP, 4 runs (97 to 103 atoms): 189 to 329 s each on 16 vCPUs (AMD EPYC, Intel Xeon).", "r²SCAN optical spectrum in VASP, 4 runs (97 to 103 atoms): 540 to 1,028 s each on 16 vCPUs (AMD EPYC, Intel Xeon).", "r²SCAN+rVV10 force constants in VASP (103 atoms): 908 s on 16 vCPUs (AMD EPYC).", "r²SCAN response to a field in VASP, with no result: 145 s on 16 vCPUs (AMD EPYC)."]}